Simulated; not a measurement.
{"formula": "Ag2CdZn3Ga2S8", "space_group": "P1", "property": "point defect", "of": {"defect": "Co on Zn's site", "site": ["Zn", "1a", 0.9888, 0.4995, 0.7581]}, "method": {"name": "HSE06 supercell at one k-point, with the atoms held where r²SCAN left them after a search in PBEsol, and corrected for its size", "program": "VASP 6.6.1, with our DFT code for the band gap and the permittivities, and pydefect 0.10.1 for the correction", "known_error": "Twelve levels of V to Ni in five semiconductors, none an oxide or halide, lay 0.2 eV too near the valence band on average and up to 0.75."}, "notes": ["Where Co has a partly filled d or f shell, its levels are less sure, since its structures and spins are r²SCAN's, and a hybrid too can misplace such a shell.", "Only the nearest neighbours are listed, so longer bonds may be left out.", "The remaining notes are on the crystal's structure and ground state.", "r²SCAN puts Cu's and Ag's filled d levels too high, so such a compound's gap is typically 0.6 to 1.1 eV too narrow, and can close."], "caution": "Some of these results are doubtful; see the notes after them.", "structure": {"cell": {"a": 6.421, "b": 6.683, "c": 7.917, "alpha": 90.15, "beta": 90.03, "gamma": 89.86}, "sites": [["Ag", "1a", 0, 0, 0], ["Ag", "1a", 0.4882, 0.3203, 0.515], ["Cd", "1a", 0.9903, 0.4999, 0.2605], ["Zn", "1a", 0.4889, 0.8412, 0.2557], ["Zn", "1a", 0.4868, 0.833, 0.7584], ["Zn", "1a", 0.9888, 0.4995, 0.7581], ["Ga", "1a", 0.4896, 0.3445, 1.0032], ["Ga", "1a", 0.985, 0.9879, 0.5137], ["S", "1a", 0.3424, 0.9647, 0.5087], ["S", "1a", 0.3532, 0.5067, 0.775], ["S", "1a", 0.3851, 0.5047, 0.2431], ["S", "1a", 0.3915, 0.0129, 0.0058], ["S", "1a", 0.8438, 0.3524, 0.9934], ["S", "1a", 0.8523, 0.8547, 0.2726], ["S", "1a", 0.8528, 0.823, 0.7412], ["S", "1a", 0.8839, 0.3138, 0.5241]], "relaxed_in": "r²SCAN", "starting_structure": "a calculated one from the Materials Project"}, "values": {"host_band_gap_eV": 2.66, "stable_charges": [0], "transition_levels": []}, "ground_state": {"method": "r²SCAN", "program": "our DFT code", "energy_above_hull_meV_per_atom": 8, "magnetic_order": "none"}, "notes_on_the_results": {"notes": ["Charges from +3 to −3 were calculated, in a supercell of 64 atoms whose images lie 12.2 Å apart. There, at one mean-value k-point, away from Γ, VASP relaxed 37 defect structures with PBEsol, and then, with r²SCAN, the best at each charge that the defect held. A relaxation stops, often at its first step in the second functional, once it is predicted to gain under 4 meV more in the first or 8 meV in the second, and that gain is counted. One that runs out of steps may have up to 50 meV left. The size correction (after Kumagai and Oba) uses a static permittivity of 8.6 to 9.0 by axis. Of three sites it is on the one that is lowest at a charge of +1, by 0.20 and 0.30 eV in PBEsol. Its other charges were started only there, and on another site its levels may differ.", "VASP then ran HSE06 on three of the defect's structures and on the perfect cell, with the atoms held. Those are the states that were stable in r²SCAN or might become so, and the hybrid hasn't tested any other charge. The valence-band top is the perfect cell's highest level, moved by r²SCAN's step from its k-point to the true top, and the gap of 2.7 eV is HSE06's by our DFT code.", "The defect is neutral at every Fermi level, with no level found in the gap. No positive state was found to be stable in the gap (though the crossing (+1/0) lies only 0.32 eV inside the valence band). No negative state was found to be stable in the gap (though the crossing (0/−1) lies only 0.09 eV inside the conduction band).", "Counting from the valence-band top, the study from r²SCAN's energies, in the same gap, has (+1/0) at 0.30 eV; (0/−1) at 2.47 eV.", "At a charge of 0, with three unpaired electrons and 92% of the atoms' spin on one Co, it has 4 S at 2.27 to 2.33 Å, where Zn had 4 S at 2.31 to 2.34 Å.", "HSE06 often makes so wide a gap too narrow, by a few tenths of an eV or, in the widest, by over 2 eV, so levels may lie further from one edge or both than is given, and one just inside the true gap may be missed."]}, "run_times": {"this_property": ["Our DFT code, r²SCAN single point (16 atoms, 36 k-points): 23 s on 4 vCPUs (AMD EPYC).", "Our DFT code, HSE06 single point with band energies (16 atoms, 36 k-points, bands at 1 k-point): 5.1 min on 16 vCPUs (AMD EPYC).", "Our DFT code, r²SCAN single point with band energies (16 atoms, 60 k-points, bands at 4 k-points): 17 s on 16 vCPUs (AMD EPYC).", "Our DFT code, r²SCAN DFPT Γ-point phonons, permittivity and Born charges with their ground state (16 atoms, 48 k-points, further k-points of its own for the field's response): 3.4 min on 16 vCPUs (AMD EPYC).", "pydefect, finite-size charge corrections, 44 runs: 2 to 4 s each on 4 vCPUs, summing to 95 s.", "Its runs, timed or not, include those on the perfect crystal, and the semilocal search for the defect's structures."]}}